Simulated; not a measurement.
{"formula": "SrCe2Se4", "space_group": "I-42d", "property": "Bader charges", "method": {"name": "r²SCAN+rVV10, with Bader's analysis of the density", "program": "our DFT code", "known_error": "In our tests on over 100 crystals, our DFT code's and VASP's mean charges of an element differed by 0.01 e in the median, and by about 0.3 e at most, in perchlorates, where our DFT code's match a calculation with all the electrons."}, "notes": ["A Bader charge is not an oxidation state: in a salt it's usually smaller, and in an alloy it also counts how the atoms share the space.", "Our own script averages the atoms' charges, and gives any maximum of the density on a bond between two like atoms of a non-metal or metalloid to those atoms.", "The remaining notes are on the crystal's structure and ground state.", "r²SCAN leaves the 4f electron of trivalent Ce at the Fermi level, which can make an insulator a metal. A partly filled 4f shell has several states in r²SCAN, and a calculation can end in one that is up to 0.1 eV per atom above the lowest.", "r²SCAN+rVV10 can choose the wrong magnetic order, or give one to a crystal that really has none."], "caution": "The crystal's structure or ground state is in some doubt; see the notes after the results.", "structure": {"cell": {"a": 9.069, "c": 9.029}, "sites": [["Sr", "4a", 0, 0, 0], ["Ce", "8d", 0.3726, 0.25, 0.125], ["Se", "16e", 0.0747, 0.1741, 0.3075]], "relaxed_in": "r²SCAN+rVV10", "starting_structure": "a calculated one from the Materials Project"}, "values": {"mean_charges_e": {"Sr": 1.49, "Ce": 1.8, "Se": -1.27}, "mean_basin_volumes_Å3": {"Sr": 18.2, "Ce": 20.8, "Se": 31.4}}, "ground_state": {"method": "r²SCAN+rVV10", "program": "our DFT code", "energy_above_hull_meV_per_atom": 0, "magnetic_order": "antiferromagnetic", "kind_of_order_is_decided_in_this_method": false}, "notes_on_the_results": {"notes": ["The remaining notes are on the crystal's structure and ground state.", "Learned potentials relaxed some other structures of this formula and put them higher, and DFT didn't calculate them, so one may still be lower.", "The magnetic order is undecided, since the states that were compared may fill their orbitals differently.", "Beside the open 4f shell of trivalent Ce, the gap in r²SCAN+rVV10 usually opens at the 4f levels, and one of this size was typically a third of HSE06's in our tests."]}, "run_times": {"this_property": ["Our DFT code, r²SCAN+rVV10 single point with Bader charges (28 atoms, 48 k-points, spin-polarised): 18 min on 32 vCPUs (Intel Xeon)."]}}